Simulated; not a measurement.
{"formula": "Ru2GaAs", "space_group": "P4/mmm", "property": "electric field gradients and quadrupole couplings", "method": {"name": "r²SCAN", "program": "dft", "known_error": "In our tests on 74 crystals, 83 quadrupole couplings of various elements lay typically 10% from the measured ones, and within 25% four times in five, though small ones can be far off."}, "notes": ["The gradients are for atoms at rest. Vzz is the tensor's principal value of largest size. A coupling is the size of eQVzz/h, for the isotope's tabulated quadrupole moment Q (Stone, IAEA, INDC(NDS)-0833, 2021)."], "caution": "Some of these results are doubtful; see the notes after them.", "structure": {"cell": {"a": 3.01, "c": 6.052}, "sites": [["Ru", "2g", 0, 0, 0.2558], ["Ga", "1c", 0.5, 0.5, 0], ["As", "1d", 0.5, 0.5, 0.5]], "relaxed_in": "r²SCAN", "starting_structure": "a calculated one from the Alexandria database"}, "values": {"sites": {"Ru": {"Vzz_1e21_V_per_m2": 0.55, "asymmetry": 0.0, "isotope": "101Ru", "quadrupole_coupling_size_MHz": 6.07, "highest_NQR_line_MHz": 1.82}, "Ga": {"Vzz_1e21_V_per_m2": 0.72, "asymmetry": 0.0, "isotope": "69Ga", "quadrupole_coupling_size_MHz": 2.97, "highest_NQR_line_MHz": 1.48}, "As": {"Vzz_1e21_V_per_m2": 1.73, "asymmetry": 0.0, "Vzz_axis": "along c", "isotope": "75As", "quadrupole_coupling_size_MHz": 13.0, "highest_NQR_line_MHz": 6.49}}}, "ground_state": {"method": "r²SCAN", "program": "dft", "energy_above_hull_meV_per_atom": 98, "magnetic_order": "none"}, "notes_on_the_results": {"notes": ["By Löwdin's projections, As's p orbital along the axis of Vzz holds 1.06 electrons, and the two across it 1.07 each on average. These counts move charge from anions to cations, so they compare only between sites with like neighbours, and to about 0.03 electron. In our tests an imbalance of under 0.2 electron followed the gradient poorly.", "At Ru and Ga, a coarser mesh of k-points may change the gradient by up to a quarter, or by 0.04 × 10²¹ V/m² where it is small."]}, "run_times": {"this_property": ["r²SCAN single point with electric field gradients (4 atoms, 17,576 k-points): 10 s on 16 vCPUs (AMD EPYC).", "r²SCAN single point with electric field gradients (4 atoms, 7,056 k-points): 27 s on 4 vCPUs (AMD EPYC).", "r²SCAN single point (4 atoms, 3,872 k-points): 19 s on 4 vCPUs (Intel Xeon).", "Together these used 5.7 vCPU-minutes."]}}